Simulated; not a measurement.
{"formula": "Ta4FeSi", "space_group": "P4/mcc", "property": "magnetocrystalline anisotropy and orbital moments", "method": {"name": "r²SCAN with spin–orbit coupling, in the projected form, by second variation, summed by tetrahedra", "program": "dft", "known_error": "On 20 ferromagnetic metals in our tests, given their measured structures and orders, it had the measured easy direction for 16 and the anisotropy constant within a factor of two for 10, but another order can reverse its sign. r²SCAN has no unique form for spins that can tilt. On 60 random magnets with small cells, in the DFT code but with smearing, older PAW data and coarser k-meshes, the spin–orbit part in its multicollinear form, which we trust less, differed from the projected form's by a median of 21%, and had the other sign for 6. In the projected form, second variation came within 10% of self-consistent runs for 56 of the 58 of those that had both."}, "notes": ["With so heavy an element, second variation can be a third off a self-consistent result.", "The anisotropy is for 0 K, and includes the dipolar energy. We haven't tested the orbital moments against measurements.", "The remaining notes are on the crystal's structure and ground state.", "r²SCAN puts the magnetic metals Cr, Fe and Co too low in energy beside many of their compounds, so one that has been made can seem unstable, most of all where that element is among its competing phases.", "r²SCAN can give a metal moments that are too large, or that the real one lacks, and can choose the wrong order."], "structure": {"cell": {"a": 6.223, "c": 4.95}, "sites": [["Ta", "8m", 0.154, 0.333, 0], ["Fe", "2a", 0, 0, 0.25], ["Si", "2c", 0.5, 0.5, 0.25]], "relaxed_in": "r²SCAN", "starting_structure": "a calculated one, made by putting other elements into a structure from the Materials Project or the Crystallography Open Database and relaxing it with the learned potential PET-OMat"}, "values": {"anisotropy_constant_MJ_per_m3": -5.41, "anisotropy_energy_meV_per_magnetic_atom": -3.2, "easy_plane_at_right_angles_to": "c", "direction_is_clear_of_the_k_point_error": true, "orbital_moments_μB": {"spins along c": {"Ta": -0.001, "Fe": 0.085}, "spins along a": {"Ta": 0.011, "Fe": 0.037}}}, "ground_state": {"method": "r²SCAN", "program": "dft", "energy_above_hull_meV_per_atom": 43, "magnetic_order": "antiferromagnetic"}, "notes_on_the_results": {"notes": ["In the calculated order, spins are parallel out to 4.95 Å, and opposed in all of the Fe–Fe pairs at 6.22 Å and in all at 6.70 Å. The real crystal's pattern can be another.", "Spin–orbit coupling is added to the collinear state by second variation. In r²SCAN the spin moments within atomic spheres are Fe ±1.59 μB.", "The spins lie in the plane at right angles to c. Along c they cost 3.23 meV per magnetic atom more, so K = −5.41 MJ/m³, to within about 0.79 from the k-points and how they are summed.", "In meV per magnetic atom, the energy along a less that along c is made of −2.31 from spin–orbit coupling in second variation with smearing, −0.95 from removing the smearing and +0.03 from the dipolar fields between the atoms (without a sample's shape). Half the change in each element's spin–orbit energy is Ta −2.56, Fe −0.54, Si −0.01. That splits what two elements cause together equally between them, and would add up to the first part if second order were exact. Here the shares add up to −3.11, which is far from it, so they are at best a rough guide to which element causes the anisotropy.", "Orbital moments are means over a site's atoms, projected on orthogonalised (Löwdin) atomic orbitals, in second variation, and positive where parallel to the atom's spin.", "The dipolar part is summed over the spin density of the run without spin–orbit coupling. It leaves out each atom's field on itself, taking an atom to be all the points that lie nearest to it.", "In its projected form, r²SCAN sees the spin density only along the direction that is being tested, so a tilt of the spins away from that direction has no exchange field.", "The finest k-mesh has 2,916 points. The directions' energies are summed on it by tetrahedra, which have no smearing but converge more slowly with the k-mesh. The density, the spin and orbital moments and the elements' shares have a Gaussian smearing of 0.1 eV. The PAW data and the cutoff, of 561 eV, are the defaults of the DFT code."]}, "run_times": {"this_property": ["r²SCAN single point (24 atoms, 108 k-points, spin-polarised): 49 s on 8 vCPUs (Intel Xeon).", "NumPy and SciPy, dipolar sum over the spin density: 9 s on 8 vCPUs (Intel Xeon).", "r²SCAN single point with force-theorem magnetic anisotropy, continued from the converged state, 2 runs (24 atoms, 108 k-points, spin-polarised): 10 min (864-point k-mesh for the non-self-consistent bands) and 23 min (2,916-point k-mesh for the non-self-consistent bands) on 8 vCPUs (Intel Xeon).", "Together these used 4.6 vCPU-hours."]}}